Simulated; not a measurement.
{"formula": "Ti3Zn", "space_group": "Pmmn", "property": "plasma frequency and Fermi velocity", "method": {"name": "r²SCAN", "program": "The DFT code and BoltzTraP2 26.3.1", "known_error": "In our tests on 28 metals, its plasma frequencies missed the measured ones by 13% in the median and were mostly too high, most of all in the magnets Fe and FeSn, at 1.7 and 2.6 times the measured."}, "notes": ["BoltzTraP2 interpolated the bands from 1178 irreducible k-points. The sums over the Fermi surface are at 300 K, without spin–orbit coupling. The plasma frequency is Drude's, unscreened. All electrons are taken to have one mean free path λ, which isn't calculated. Correlations that make electrons heavier are left out.", "These are the figures of the magnetic order that is given, and can change much with that order."], "caution": "The crystal's structure or ground state is in some doubt; see the notes after the results.", "structure": {"origin_choice": 2, "cell": {"a": 4.67, "b": 5.528, "c": 5.022}, "sites": [["Ti", "2a", 0.25, 0.25, 0.1364], ["Ti", "4e", 0.25, 0.0029, 0.6517], ["Zn", "2b", 0.25, 0.75, 0.1617]], "relaxed_in": "r²SCAN", "starting_structure": "a calculated one from the Open Quantum Materials Database"}, "values": {"plasma_frequency_eV": 1.97, "rms_fermi_velocity_1e5_m_per_s": 1.96, "resistivity_times_mean_free_path_1e-16_ohm_m2": 26.6, "lowest_plasma_frequency_eV": 1.71, "highest_plasma_frequency_eV": 2.21, "resistivity_times_mean_free_path_along_best_axis_1e-16_ohm_m2": 23.2, "resistivity_times_mean_free_path_along_worst_axis_1e-16_ohm_m2": 30.3}, "ground_state": {"method": "r²SCAN", "program": "dft", "energy_above_hull_meV_per_atom": 34, "magnetic_order": "antiferromagnetic"}, "notes_on_the_results": {"notes": ["The plasma frequency is 2.21 eV along a, 1.95 along b and 1.71 along c, with a root mean square of 1.97. On their own k-mesh, these sums have 0.63 states per eV and atom at the Fermi level.", "The resistivity times λ is 23.2 × 10⁻¹⁶ Ω m² along a, 27.2 along b and 30.3 along c, with a harmonic mean of 26.6.", "The remaining notes are on the crystal's structure and ground state.", "Another structure of this formula, one built by analogy with a form of Ti₃Hg, in space group Pm-3n, lies 24 meV per atom below the crystal.", "DFT often gives a metal weak moments that the real one lacks, so this one's may not be real."]}, "run_times": {"this_property": ["r²SCAN single point with band energies, 6 runs (8 atoms, 672 k-points, spin-polarised): from 14 s (bands at 162 k-points) to 45 s (bands at 320 k-points) on 16 vCPUs, summing to 2.6 min.", "BoltzTraP2, band interpolation and Boltzmann transport, 3 runs (8 atoms, 16 bands): from 6 s (162 irreducible k-points) to 10 s (1,178 irreducible k-points) on 4 vCPUs (Intel Xeon), summing to 25 s.", "Together these used 43 vCPU-minutes."]}}